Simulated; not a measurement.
{"material": "amorphous Al₅₂Si₄₈ oxide", "family": "amorphous high-κ oxides", "design": {"base": "Al", "second": "Si", "second_percent": 48, "third": null, "third_percent": 0, "fourth": null, "fourth_percent": 0, "nitrogen": 0}, "nominal_atomic_percent": {"Al": 18.98, "O": 63.5, "Si": 17.52}, "method": "One cell of this glass, which learned potentials quenched from the melt and DFT then relaxed. One cell's values scatter about the glass's. Springs kept the hot anions from pairing. So fast a quench leaves more disorder than a real glass has, and the composition may really crystallise or unmix. VASP then calculated the cells in r²SCAN+rVV10 at one k-point, without spin. A cell counts as relaxed if no force is over 0.15 eV/Å. A learned potential proposes how the ions follow a strain or a field, and directions in which it slides are pinned. That can leave one cell's modulus a fifth too high. The moduli are Voigt's averages, an upper bound. Neighbours are counted within 1.32 times the cation's usual distance to its three nearest anions, and their means are over the cations. The mean bond length averages each kind of bond's median. The formation energy is from the elements' crystals and molecules, whose runs had their own cutoff and k-meshes, with no correction. The electrons' responses are plain r²SCAN's. The spectrum is of independent electrons on a finer mesh, with the empty bands raised by HSE06's shift. Tauc's line is fitted where α is 30,000 to 200,000 per cm, and no gap is given where it ends well below the cells' lowest transitions. The index is at 633 nm, from ε∞ in a finite field, with that spectrum's dispersion.", "check_against_measurements": {"summary": "Against measurements on dense films and bulk glasses of oxides and oxynitrides, this method's mean error, and its root-mean-square error in a change, were: density 1% low and 5% (45 cases); Young's modulus 18% low and 21% (29 cases); index 1% high and 3% (34 cases); dielectric constant κ 3% low and 37% (76 cases); Tauc gap 13% low and 23% (31 cases, and 1 with no value). Over amorphous materials of all sorts, they were 1% high and 2% for 50 bond lengths, and 1% high and 13% for 53 coordination numbers. No formation energy or thermal conductivity was compared.", "properties": {"density": {"bar": "met", "least_change_taken_as_resolved": "12%"}, "Young's modulus": {"bar": "missed, with an error in a change of 21% (23% among films), against a bar of 11% and 64% for predicting no change", "least_change_taken_as_resolved": "26%"}, "refractive index": {"bar": "missed, with an error in a change of 4.1% among films, against a bar of 3.5% and 19% for predicting no change", "least_change_taken_as_resolved": "7%"}, "dielectric constant κ": {"bar": "missed, with an error in a change of 37% (45% among films), against a bar of 15% and 90% for predicting no change", "least_change_taken_as_resolved": "57%"}, "Tauc gap": {"bar": "missed, with an error in a change of 23%, against a bar of 9% and 39% for predicting no change", "least_change_taken_as_resolved": "26%"}, "mean bond length": {"bar": "missed, with an error in a change of 2.7% among films, against a bar of 2% and 22% for predicting no change", "least_change_taken_as_resolved": "4%"}, "mean coordination number": {"bar": "missed, with an error in a change of 13% (15% among films), against a bar of 10% and 69% for predicting no change", "least_change_taken_as_resolved": "17%"}}}, "atoms_in_the_cell": {"Al": 20, "O": 66, "Si": 18}, "density_g_per_cm3": 2.637, "youngs_modulus_gpa": 102.748, "mean_coordination": 4.184, "mean_bond_length_angstrom": 1.714, "formation_energy_ev_per_atom": -3.052, "static_dielectric_constant": 6.214, "refractive_index": 1.565, "tauc_gap_ev": 6.325, "bulk_modulus_gpa": 72.62, "shear_modulus_gpa": 40.638, "electronic_dielectric_constant": 2.418, "hse06_gap_between_levels_at_gamma_ev": 5.872, "failures": [], "structure_from_the_learned_potential": {"cubic_cell_side_angstrom": 11.013, "positions_angstrom": {"Al": [[9.636, 9.704, 2.14], [4.699, 2.032, 7.861], [4.182, 3.903, 1.511], [10.354, 7.43, 6.314], [5.451, 5.03, 3.682], [5.084, 1.515, 10.794], [6.754, 3.002, 1.529], [8.772, 5.496, 10.984], [5.438, 0.01, 5.69], [2.648, 1.267, 1.525], [7.416, 8.836, 6.772], [2.52, 2.965, 9.878], [3.263, 9.58, 3.521], [1.612, 9.836, 1.605], [4.902, 8.449, 7.701], [7.388, 2.511, 4.767], [0.908, 9.253, 7.48], [0.463, 10.245, 4.636], [2.089, 3.377, 6.654], [4.794, 7.205, 2.013]], "O": [[4.083, 0.894, 6.635], [3.14, 10.819, 2.285], [1.194, 4.493, 3.7], [8.375, 9.976, 7.582], [8.891, 7.341, 7.268], [7.899, 6.193, 9.662], [7.529, 5.117, 7.304], [4.951, 5.124, 7.127], [2.554, 9.798, 7.355], [10.185, 2.614, 1.823], [0.844, 2.835, 9.649], [9.636, 4.782, 3.321], [5.788, 9.705, 6.783], [10.848, 9.876, 8.641], [1.514, 0.277, 5.566], [0.313, 5.05, 8.355], [10.721, 6.133, 5.281], [6.065, 2.827, 7.156], [5.255, 8.701, 0.788], [8.647, 8.509, 2.817], [9.574, 6.782, 0.788], [0.793, 7.433, 7.495], [6.489, 1.055, 4.914], [8.046, 4.352, 1.25], [3.836, 7.464, 6.734], [2.871, 2.862, 2.365], [2.764, 2.954, 5.097], [5.533, 3.484, 2.764], [0.032, 8.875, 1.334], [8.994, 0.433, 9.682], [5.245, 1.142, 9.176], [9.547, 3.177, 8.233], [9.532, 0.258, 1.278], [10.937, 9.089, 5.892], [8.868, 2.669, 5.67], [3.224, 1.735, 10.942], [1.201, 6.557, 0.414], [0.435, 2.984, 6.486], [10.325, 10.896, 3.405], [7.926, 2.69, 3.046], [4.189, 5.646, 4.725], [1.485, 9.449, 3.45], [4.467, 5.505, 2.136], [3.796, 6.975, 0.197], [10.059, 0.871, 7.214], [3.904, 10.236, 4.999], [9.991, 4.405, 10.519], [7.465, 1.756, 0.446], [6.331, 9.6, 2.897], [0.844, 1.841, 3.477], [7.419, 8.382, 5.088], [2.501, 6.258, 9.164], [3.711, 8.09, 2.935], [4.38, 8.811, 9.291], [6.342, 6.951, 3.033], [2.932, 4.431, 11.004], [7.524, 10.1, 0.509], [0.983, 0.565, 1.324], [0.286, 6.757, 2.828], [6.527, 7.582, 7.817], [2.565, 9.289, 0.22], [6.527, 4.209, 5.029], [5.312, 0.344, 1.05], [3.123, 2.943, 8.145], [2.36, 5.284, 6.736], [5.351, 3.172, 0.368]], "Si": [[1.472, 6.039, 7.955], [8.354, 0.478, 0.125], [2.9, 10.852, 6.198], [7.206, 8.303, 3.515], [3.893, 5.96, 6.237], [10.799, 1.175, 2.326], [2.55, 6.012, 10.764], [7.74, 6.494, 8.113], [1.894, 3.044, 3.753], [3.913, 8.595, 10.764], [11.002, 7.188, 1.309], [10.981, 5.539, 3.83], [10.648, 3.804, 9.226], [9.073, 3.641, 2.372], [6.115, 10.025, 1.337], [9.548, 10.78, 8.287], [6.288, 4.322, 6.673], [9.954, 2.445, 6.826]]}}, "structure_relaxed_by_dft": {"cubic_cell_side_angstrom": 10.978, "positions_angstrom": {"Al": [[9.595, 9.678, 2.137], [4.701, 2.016, 7.847], [4.164, 3.882, 1.508], [10.321, 7.413, 6.305], [5.447, 5.031, 3.654], [5.08, 1.506, 10.764], [6.735, 2.993, 1.52], [8.725, 5.484, 10.956], [5.415, 0.013, 5.652], [2.65, 1.253, 1.522], [7.395, 8.801, 6.749], [2.511, 2.947, 9.849], [3.239, 9.538, 3.517], [1.601, 9.803, 1.594], [4.882, 8.429, 7.663], [7.366, 2.505, 4.737], [0.907, 9.228, 7.462], [0.442, 10.231, 4.632], [2.1, 3.358, 6.633], [4.756, 7.17, 1.989]], "O": [[4.08, 0.897, 6.619], [3.136, 10.771, 2.279], [1.215, 4.492, 3.69], [8.338, 9.965, 7.538], [8.864, 7.334, 7.266], [7.841, 6.178, 9.645], [7.518, 5.105, 7.273], [4.939, 5.11, 7.11], [2.554, 9.774, 7.351], [10.167, 2.626, 1.796], [0.838, 2.818, 9.612], [9.614, 4.771, 3.319], [5.772, 9.674, 6.742], [10.806, 9.836, 8.626], [1.5, 0.291, 5.562], [0.296, 5.047, 8.339], [10.698, 6.112, 5.284], [6.058, 2.811, 7.132], [5.237, 8.679, 0.791], [8.627, 8.465, 2.813], [9.533, 6.768, 0.782], [0.797, 7.415, 7.47], [6.466, 1.046, 4.858], [8.008, 4.353, 1.253], [3.81, 7.444, 6.706], [2.868, 2.842, 2.357], [2.781, 2.93, 5.083], [5.524, 3.473, 2.756], [0.024, 8.855, 1.326], [8.957, 0.441, 9.639], [5.249, 1.109, 9.152], [9.507, 3.164, 8.203], [9.507, 0.269, 1.269], [10.893, 9.069, 5.88], [8.846, 2.656, 5.637], [3.219, 1.716, 10.905], [1.195, 6.532, 0.415], [0.442, 2.992, 6.457], [10.273, 10.872, 3.399], [7.914, 2.672, 3.025], [4.181, 5.62, 4.704], [1.46, 9.434, 3.445], [4.424, 5.479, 2.126], [3.79, 6.954, 0.202], [10.055, 0.867, 7.183], [3.883, 10.205, 4.986], [9.944, 4.389, 10.497], [7.437, 1.758, 0.432], [6.313, 9.554, 2.908], [0.832, 1.84, 3.473], [7.391, 8.298, 5.081], [2.503, 6.235, 9.132], [3.692, 8.055, 2.93], [4.379, 8.785, 9.257], [6.315, 6.899, 3.012], [2.917, 4.404, 10.972], [7.506, 10.065, 0.52], [0.985, 0.566, 1.317], [0.289, 6.752, 2.825], [6.492, 7.559, 7.786], [2.549, 9.261, 0.209], [6.517, 4.199, 5.004], [5.303, 0.359, 1.077], [3.124, 2.929, 8.126], [2.352, 5.255, 6.713], [5.331, 3.165, 0.358]], "Si": [[1.467, 6.019, 7.929], [8.33, 0.48, 0.118], [2.888, 10.829, 6.189], [7.185, 8.245, 3.506], [3.877, 5.937, 6.213], [10.758, 1.18, 2.311], [2.543, 5.986, 10.732], [7.708, 6.479, 8.093], [1.898, 3.033, 3.745], [3.903, 8.573, 10.727], [10.961, 7.171, 1.304], [10.961, 5.53, 3.827], [10.604, 3.792, 9.202], [9.051, 3.639, 2.36], [6.096, 9.994, 1.352], [9.518, 10.749, 8.254], [6.277, 4.308, 6.648], [9.932, 2.44, 6.796]]}}, "run_times": ["melt and quench on the learned potential PET-MAD-S 1.6 (with VASP's single points, to correct its pressure), 6 runs (96 to 104 atoms): 4,679 to 5,391 s each on 4 vCPUs (AMD EPYC).", "r²SCAN+rVV10 relaxation in VASP, 6 runs (96 to 104 atoms): 183 to 563 s each on 16 vCPUs (AMD EPYC).", "r²SCAN response to a field in VASP, 4 runs (96 to 104 atoms): 742 to 1,303 s each on 16 vCPUs (AMD EPYC).", "r²SCAN+rVV10 force constants in VASP, 4 runs (96 to 104 atoms): 412 to 605 s each on 16 vCPUs (AMD EPYC, Intel Xeon).", "r²SCAN+rVV10 elastic constants in VASP, 6 runs (96 to 104 atoms): 475 to 1,056 s each on 16 vCPUs (AMD EPYC, Intel Xeon).", "HSE06 levels in VASP, 4 runs (96 to 104 atoms): 97 to 135 s each on 16 vCPUs (AMD EPYC).", "r²SCAN optical spectrum in VASP, 4 runs (96 to 104 atoms): 302 to 648 s each on 16 vCPUs (AMD EPYC, Intel Xeon).", "r²SCAN response to a field in VASP (again, by damped steps, as the Born charges had missed their sum rule) (104 atoms): 1,266 s on 16 vCPUs (Intel Xeon)."]}